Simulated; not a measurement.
{"formula": "RbCe2Br6", "space_group": "C2/c", "property": "electric field gradients and quadrupole couplings", "method": {"name": "r²SCAN+U (U = 1 eV on Ce)", "program": "dft", "known_error": "In our tests on 74 crystals, none a known magnet or with a U, 83 quadrupole couplings lay typically 10% from the measured ones, but small ones can be far off, and in four salts with nearly degenerate d orbitals Fe's Mössbauer splittings were mostly 1.6 to 3 times too large."}, "notes": ["The gradients are for atoms at rest. Vzz is the tensor's principal value of largest size. A coupling is the size of eQVzz/h, for the isotope's tabulated quadrupole moment Q (Stone, IAEA, INDC(NDS)-0833, 2021). A site's number counts its element's sites in the structure's order.", "Spin–orbit coupling is left out, which can move the gradients at and beside Ce. In our tests it moved some heavy elements' by next to nothing, and Bi's in Bi₂Se₃ by over half.", "The remaining notes are on the crystal's structure and ground state.", "In our tests on UO₂, CeO₂ and CeF₃, the gap in r²SCAN+U was about 1 to 3 eV too narrow (against the measured gaps in Chen and Kaltsoyannis, J. Phys. Chem. C 126, 11426, 2022; Lukens et al., Chemical Science, 2023; and Itoh et al., Journal of Luminescence, 2009).", "r²SCAN+U can choose the wrong magnetic order, or give one to a crystal that really has none."], "caution": "Some of these results are doubtful; see the notes after them.", "values": {"sites": {"Rb": {"Vzz_1e21_V_per_m2": 1.36, "asymmetry": 0.92, "isotope": "87Rb", "quadrupole_coupling_size_MHz": 4.39, "highest_NQR_line_MHz": 2.49}, "Ce": {"Vzz_1e21_V_per_m2": null}, "Br1": {"Vzz_1e21_V_per_m2": -4.15, "asymmetry": 0.63, "isotope": "79Br", "quadrupole_coupling_size_MHz": 31.0, "highest_NQR_line_MHz": 16.5}, "Br2": {"Vzz_1e21_V_per_m2": -6.75, "asymmetry": 0.2, "isotope": "79Br", "quadrupole_coupling_size_MHz": 50.3, "highest_NQR_line_MHz": 25.3}, "Br3": {"Vzz_1e21_V_per_m2": -7.21, "asymmetry": 0.25, "isotope": "79Br", "quadrupole_coupling_size_MHz": 53.8, "highest_NQR_line_MHz": 27.2}}}, "structure": {"cell": {"a": 15.987, "b": 12.779, "c": 7.967, "beta": 115.92}, "sites": [["Rb", "4e", 0, 0.1805, 0.25], ["Ce", "8f", 0.2363, 0.4232, 0.9239], ["Br", "8f", 0.1282, 0.0423, 0.6717], ["Br", "8f", 0.1306, 0.4057, 0.5076], ["Br", "8f", 0.1374, 0.2608, 0.0388]], "relaxed_in": "r²SCAN+U (U = 1 eV on Ce)", "starting_structure": "a calculated one from the Alexandria database"}, "ground_state": {"method": "r²SCAN+U", "program": "dft", "energy_above_hull_meV_per_atom": 29, "magnetic_order": "ferromagnetic", "kind_of_order_is_decided_in_this_method": false}, "notes_on_the_results": {"notes": ["In 10²¹ V/m², Vzz comes out as +6.7 (asymmetry 0.46) at Ce. That isn't given as a value, since the f shell may be partly filled, and this calculation can't be relied on for which of its orbitals are filled.", "By Löwdin's projections, Br1's p orbital along the axis of Vzz holds 1.88 electrons, and the two across it 1.81 each on average; Br2's p orbital along the axis of Vzz holds 1.89 electrons, and the two across it 1.80 each on average; Br3's p orbital along the axis of Vzz holds 1.89 electrons, and the two across it 1.80 each on average. These counts move charge from anions to cations, so they compare only between sites with like neighbours, and to about 0.03 electron. In our tests an imbalance of under 0.2 electron followed the gradient poorly.", "The gradients are those of the magnetic state, whose order, uneven filling of the orbitals or slight distortion can give a site a gradient or an asymmetry that the structure's symmetry forbids. Where it makes a site's atoms differ, the largest is given. Vzz runs from −4.15 to −3.54 at Br1, from −6.75 to −5.80 at Br2, from −7.21 to −6.65 at Br3, from +1.20 to +1.36 at Rb and from −2.88 to +6.70 at Ce. An NQR line leaves out the hyperfine field of that order, which would split it.", "Where the asymmetry is near 1, Vzz's sign and axis say little.", "The remaining notes are on the crystal's structure and ground state.", "The magnetic order is undecided, since the lowest states are too close to rank with confidence.", "An order of the f orbitals shifts atoms by up to 0.06 Å, which is averaged out in the structure that is given.", "The electrons with a U may settle in several states, and this is the lowest that a search found in this cell."]}, "run_times": {"this_property": ["r²SCAN+U single point with electric field gradients (18 atoms, 80 k-points, spin-polarised): 11 min on 16 vCPUs (Intel Xeon).", "r²SCAN+U single point (18 atoms, 80 k-points, spin-polarised): 9.6 min on 16 vCPUs (Intel Xeon).", "Together these used 5.6 vCPU-hours."]}}